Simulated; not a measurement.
{"title": "Co-reactant's ligand exchange, on hydroxylated monoclinic HfO₂(001), with 7.6 bridging OH per nm²: first Zr(NMe₂)₄ binds at O–H and loses NMe₂ as HNMe₂; and in this step H₂O replaces the grafted group's NMe₂ with OH, releasing HNMe₂", "sort": "co-reactant's ligand exchange", "process": "Steps of this sort occur in a co-reactant's half-cycle of atomic layer deposition. These molecules and this surface are one of many combinations that were calculated for comparison, and need not be a working process.", "equation": "O–Zr(NMe₂)₃* + H₂O → O–Zr(NMe₂)₂(OH)* + HNMe₂", "notation": "A star marks what is bound to the surface. The atoms before a grafted atom count the surface's hydrogens that its ligands have taken, and it may be bonded to more. NMe₂ is dimethylamido.", "surface": "hydroxylated monoclinic HfO₂(001), with 7.6 bridging OH per nm², carrying the product of O–H* + Zr(NMe₂)₄ → O–Zr(NMe₂)₃* + HNMe₂. Its Zr atom is bonded to two O and one OH of the face's own", "molecules": ["Zr(NMe₂)₄, tetrakis(dimethylamido)zirconium (TDMAZ)", "H₂O, water", "HNMe₂, dimethylamine"], "series": [{"series": "on several surfaces: first Zr(NMe₂)₄ binds at X–H and loses NMe₂ as HNMe₂; and in this step H₂O replaces the grafted group's NMe₂ with OH, releasing HNMe₂", "what_changes": "the surface", "here": "hydroxylated monoclinic HfO₂(001), with 7.6 bridging OH per nm²"}, {"series": "on hydroxylated monoclinic HfO₂(001), with 7.6 bridging OH per nm²: first M(NMe₂)₄ binds at O–H and loses NMe₂ as HNMe₂; and in this step H₂O replaces the grafted group's NMe₂ with OH, releasing HNMe₂", "what_changes": "the central atom M", "here": "Zr"}, {"series": "on hydroxylated monoclinic HfO₂(001), with 7.6 bridging OH per nm²: first ZrL₄ binds at O–H and loses L as HL; and in this step H₂O replaces the grafted group's L with OH, releasing HL", "what_changes": "the ligand L", "here": "NMe₂"}, {"series": "on hydroxylated monoclinic HfO₂(001), with 7.6 bridging OH per nm²: first a precursor of Zr binds at O–H and loses NMe₂ as HNMe₂; and in this step H₂O replaces the grafted group's NMe₂ with OH, releasing HNMe₂", "what_changes": "the rest of the precursor", "here": "Zr(NMe₂)₄"}], "method": {"slab": "The slab was cut from the bulk crystal, with 4 trilayers, of which the lowest is held. Water was split on it, at places that were sought with the learned potential PET-MAD and ranked in r²SCAN+rVV10. Its back has the same ending, which is held too. The cell has r²SCAN+rVV10's own lattice constants. For this record DFT relaxed all but the 36 held atoms of the slab's 147 (Hf₃₂ZrC₆H₃₃N₃O₇₂), in a periodic cell of 10.18 by 10.37 Å at 90° (1.06 nm²) that is 30 Å high. Any DFT that went into making the slab beforehand, as for its lattice constants, was done in our DFT code, another plane-wave PAW code.", "dft": "Plane-wave PAW DFT in VASP 6.6.1, with a cutoff of 500 eV, the Γ point alone, Gaussian smearing of 0.01 eV and a dipole correction. Each gas is one molecule in a box, at the same cutoff. The PAW datasets are VASP's C_GW_new, H_GW, Hf_sv_GW, N_GW_new, O_GW_new and Zr_sv_GW, whose projectors are applied in real space on slabs. Structures were converged on r²SCAN+rVV10's own forces, to 0.03 eV/Å unless a doubt says otherwise, by our optimiser, in which a learned potential only chooses the next point. Each energy is then a single point from a fresh start, with its total moment held at a whole number. Where a closed shell on a slab had orbitals that polarise easily, or a narrow gap, a start with opposed moments was tried too, and a triplet if that won, if the gap was narrow or, in r²SCAN+rVV10, if one atom had filled and empty levels close together. A molecule with a small gap was tried at other total moments. Other methods began from r²SCAN+rVV10's moments, and on a slab kept an open shell's total. The lowest state is given, and that search can miss a lower one. The values in HSE06-D3(BJ), rev-vdW-DF2 and RPBE are such single points on r²SCAN+rVV10's structures, and not those methods' own minima or saddles. RPBE has no dispersion term, so can put a state that dispersion binds, as it does a large adsorbed molecule, far too high. Short launches in RPBE start each run, seed its spins, and print the charges of r²SCAN+rVV10's orbitals, which they then hold still. Their energies and forces, of which VASP can warn, aren't used.", "search": "Paths were searched with the potential PET-MAD (PET-MAD-S 1.6, learned from r²SCAN without spin), with D3(BJ) added. From 10 choices of reacting atoms it relaxed 203 poses with the bonds half made, tried to climb from 33 of them to saddles, and drove the bonds from 20 other starts, and found 25 paths, repeats included. The choices were of these sorts: at the grafted Zr, with the molecule's hydrogen going straight to the NMe₂; at the grafted Zr, with the molecule's proton passed on by an OH bonded to two Hf; at the grafted Zr, with the molecule's proton passed on by an OH bonded to two Hf and one Zr. A second learned potential made 157 further searches for saddles and relaxed 200 poses of the adsorbed gas. The path that is given began as the second potential's proposal. 6 of the lowest paths were then tried in DFT. The record gives one that runs downhill from the gas if there is one, and otherwise the lowest, preferring those without side reactions. Each saddle has a negative curvature in DFT, and was followed down on both sides. A lower path, or another reaction altogether, may exist. Any barrier between the gas and the path's start wasn't searched for in DFT.", "zero_point_terms": "They are harmonic, from the vibrations of 19 atoms at and around the reacting bonds, with all the others held. Each is for r²SCAN+rVV10's own states, and needn't suit a method whose value is between others. DFT's are from central differences of 0.03 Å, which soften the turning of an X–H, so that a free H₂'s or HF's reads up to about 200i cm⁻¹. "}, "known_errors": ["This sort of step missed our check against measurements. Against 4 measured apparent activation energies, of silanes with silica's OH and of water with Al–CH₃, with zero-point terms added, r²SCAN+rVV10 was off by 0.27 eV on average (31% of their mean size), and too low in 2. On the same structures the error was 0.26 eV (30%) in HSE06-D3(BJ), 0.28 eV (33%) in rev-vdW-DF2, 0.48 eV (56%) in RPBE. Of 5 differences over 0.3 eV between those cases, r²SCAN+rVV10 had the right sign in 3, and was off by 0.45 eV (55%) on average. One reference was measured in supercritical CO₂, and one is our slope through two measured rates. No barrier of a metal precursor, or on a nitride, was checked. As a rough test of energies, one molecule's ligand exchanges in r²SCAN+rVV10 released this share of a whole cycle's measured heat, which includes the film's condensation: 72% for Al₂O₃. These checks, and any counts of repeated searches, are from calculations in our DFT code, another code. On our DFT code's structures for 81 cases, VASP's barriers and energies differed from that code's by a mean 0.016 eV in r²SCAN+rVV10 (1.4% of their mean size), by 0.009 eV or less in HSE06-D3(BJ) and RPBE (under 1%), and by 0.031 eV in rev-vdW-DF2 (3%). In the 38 quickest of 64 cases that were repeated whole, r²SCAN+rVV10's values differed by a median 0.013 eV (1%). But three of those searches ended with another path or site, and had values up to fourfold, or 1.5 eV, apart.", "In 97 random steps of this kind, searched with one potential, a second search with twice the tries found a path more than 0.1 eV lower, or one with no barrier, in 16, where barriers averaged 0.9 eV. Three slower ones hadn't ended, and neither search can find a mechanism that wasn't among its routes.", "In our DFT code, a finer k-mesh moved barriers and reaction energies by under 0.01 eV on average (under 1%), and by 0.17 eV at most.", "Energies are electronic ones, extrapolated to no smearing, with no zero-point, thermal or entropy terms and no spin–orbit coupling. They hold for this slab and coverage, and the slab's size wasn't varied for this case."], "doubts": ["Some of these results are doubtful; see the notes after them."], "reacting_bonds": {"site_and_mechanism": "at the grafted Zr, with the molecule's hydrogen going straight to the NMe₂", "bonds_to_form": ["H149–N122", "Zr120–O148"], "bonds_to_break": ["O148–H149"], "bonds_free_to_break_or_stay": ["Zr120–N122"]}, "outcome": "One saddle was found on the path. The path's largest rise is from the path's end to the products apart.", "values": [{"quantity": "barrier", "definition": "The energy of the saddle less that of the adsorbed complex. The path itself starts 0.61 eV above the latter, and no barrier between those two was calculated.", "eV": null}, {"quantity": "saddle's energy from the gas", "definition": "The energy of the saddle less that of the reactants apart. It's negative where the saddle lies below the gas's level.", "eV": null}, {"quantity": "reverse barrier", "definition": "The energy of the saddle less that of the path's end.", "eV": null}, {"quantity": "largest rise", "definition": "Each method's own largest rise from one state to a later one, between the reactants and the products, among the states that it calculated. In r²SCAN+rVV10 it's from the path's end to the products apart.", "eV": null}, {"quantity": "adsorption energy", "definition": "The energy of the adsorbed complex less that of the reactants apart. It's negative where the gas binds, before it reacts. Only places near the reacting sites were searched.", "eV": {"r²SCAN+rVV10": -1.08, "HSE06-D3(BJ)": -0.92, "rev-vdW-DF2": -0.89, "RPBE": -0.1}, "agreement": "The slab's 3 methods with dispersion agree on the sign, and span 0.19 eV, or 18% of r²SCAN+rVV10's value. RPBE, without dispersion, has the same sign as r²SCAN+rVV10.", "zero_point_term_to_add_eV": {"r²SCAN+rVV10": 0.12}}, {"quantity": "reaction energy", "definition": "The energy of the products apart less that of the reactants apart. It's negative where the step releases energy. The surface after was relaxed from this path's end, and may not be in its lowest form.", "eV": {"r²SCAN+rVV10": -0.48, "HSE06-D3(BJ)": -0.4, "rev-vdW-DF2": -0.41, "RPBE": -0.44}, "agreement": "The slab's 3 methods with dispersion agree on the sign, and span 0.08 eV, or 17% of r²SCAN+rVV10's value. RPBE, without dispersion, has the same sign as r²SCAN+rVV10.", "zero_point_term_to_add_eV": {"r²SCAN+rVV10": 0.07}}, {"quantity": "reaction energy to the lowest product found", "definition": "The same equation's energy, to the lowest product of a separate search over sites and conformers, which a learned potential proposed and DFT relaxed. No path to that product was calculated. This case's series take this value. Its route or site, before it relaxed: at the grafted Zr, with the molecule's hydrogen going straight to the NMe₂. In it Hf100 is bonded to O105, O89, O104, O87, O115, O148 and O82; Zr120 is bonded to N131, N122, O148, O104, O114 and O106; O148 is bonded to H150, Zr120 and Hf100.", "eV": {"r²SCAN+rVV10": -1.01, "HSE06-D3(BJ)": -0.92, "rev-vdW-DF2": -0.98, "RPBE": -1.74}, "agreement": "The slab's 3 methods with dispersion agree on the sign, and span 0.09 eV, or 9% of r²SCAN+rVV10's value. RPBE, without dispersion, has the same sign as r²SCAN+rVV10."}, {"quantity": "reaction energy before anything leaves", "definition": "The energy of the path's end less that of the reactants apart.", "eV": {"r²SCAN+rVV10": -1.57, "HSE06-D3(BJ)": -1.41, "rev-vdW-DF2": -1.33, "RPBE": -0.24}, "agreement": "The slab's 3 methods with dispersion agree on the sign, and span 0.24 eV, or 15% of r²SCAN+rVV10's value. RPBE, without dispersion, has the same sign as r²SCAN+rVV10.", "zero_point_term_to_add_eV": {"r²SCAN+rVV10": 0.16}}, {"quantity": "desorption energy of what leaves", "definition": "The energy of the products apart less that of the path's end. It includes the surface's relaxation afterwards, and no barrier to it was searched for.", "eV": {"HSE06-D3(BJ)": 1.01, "rev-vdW-DF2": 0.93, "RPBE": -0.2}, "zero_point_term_to_add_eV": {"r²SCAN+rVV10": -0.09}}], "notes": ["Where two minima follow each other on the path, the saddle between them wasn't located. They can differ in conformation or in bonding.", "No rate is given, since the barrier or the vibrations that were calculated don't support one.", "HSE06-D3(BJ)'s exact exchange is on VASP's coarser grid (PRECFOCK = Fast). "], "states": {"about": "All of these are r²SCAN+rVV10's, unless a key names another method. An atom's number is its place in the cell, and a bonded neighbour is any atom within about 1.3 times the sum of the covalent radii, which at a saddle can be a mere contact. Energies count from the surface before the step, with any arriving gas far away. An imaginary wavenumber is from DFT's curvature along a direction that the optimiser's model gave, so its size is roughly a lower limit. Stiff vibrations are the harmonic ones above 1300 cm⁻¹, of the atoms around the reacting bonds alone. A slab's gap and edges are those of the whole thin slab at its k-points, surface states and underside included, so they aren't the material's own. Where a molecule has no bound empty level, its LUMO is a state of its box. The dipole is the whole cell's, and is positive where its positive end is on top. Bader's charges are from VASP's smooth valence density, in basins that critic2 found, and in tests lay up to 0.23 e from those of our DFT code (about 6% of Si's, and 10% of H's). ", "in_order": [{"state": "the surface before the step", "is": "a minimum", "lengths_Å": {"Zr120–N122": 2.08}, "bonded_neighbours_Å": {"Zr120": "N122 2.08, N131 2.09, N140 2.21, O104 2.18, O114 2.23, O106 2.26", "N122": "C123 1.45, C121 1.45, Zr120 2.08"}, "bader_charges_e": {"Zr120": 2.52, "N122": -1.29}, "gap_eV": {"r²SCAN+rVV10": 3.08, "HSE06-D3(BJ)": 4.03}, "band_edges_from_the_vacuum_eV": {"r²SCAN+rVV10": {"highest_filled": -4.88, "lowest_empty": -1.81}, "HSE06-D3(BJ)": {"highest_filled": -5.47, "lowest_empty": -1.44}}, "dipole_e_Å": 0.29}, {"state": "the arriving gas", "is": "a molecule of H₂O", "lengths_Å": {"O148–H149": 0.96}, "stiff_vibrations_per_cm": [1629, 3778, 3882], "bonded_neighbours_Å": {"O148": "H149 0.96, H150 0.96", "H149": "O148 0.96"}, "bader_charges_e": {"O148": -1.25, "H149": 0.62}, "homo_lumo_gap_eV": {"r²SCAN+rVV10": 7.19, "HSE06-D3(BJ)": 7.95}}, {"state": "the adsorbed complex", "is": "a minimum off the path, the lowest that was found with the gas whole, which may lie at another site", "energy_eV": -1.08, "lengths_Å": {"O148–H149": 0.98, "O148–Hf99": 2.34, "H150–O105": 2.02}, "bonded_neighbours_Å": {"Hf99": "O90 2.02, O106 2.05, O88 2.10, O101 2.10, O114 2.16, O81 2.19, O148 2.34", "O105": "Hf93 2.03, Hf100 2.04", "O148": "H150 0.98, H149 0.98, Hf99 2.34", "H149": "O148 0.98", "H150": "O148 0.98"}, "bader_charges_e": {"Hf99": 2.65, "O105": -1.28, "O148": -1.34, "H149": 0.66, "H150": 0.68, "sum over the atoms from the gas": 0.0}, "gap_eV": {"r²SCAN+rVV10": 3.29, "HSE06-D3(BJ)": 4.26}, "other_bonds_since_the_reactants": "Hf99–O148 formed"}, {"state": "the path's start", "is": "a minimum", "energy_eV": -0.47, "lengths_Å": {"H149–N122": 3.63, "Zr120–O148": 2.32, "O148–H149": 0.97, "Zr120–N122": 2.07}, "other_bonds_since_the_reactants": "Hf99–N131 formed"}, {"state": "intermediate 1", "is": "a minimum", "energy_eV": -0.4, "lengths_Å": {"H149–N122": 1.83, "Zr120–O148": 2.38, "O148–H149": 1.0, "Zr120–N122": 2.18}, "other_bonds_since_the_reactants": "Hf99–N131 formed"}, {"state": "the saddle", "is": "a saddle", "lengths_Å": {"H149–N122": 1.59, "Zr120–O148": 2.32, "O148–H149": 1.06, "Zr120–N122": 2.23}, "angles_deg": {"O148–H149–N122": 140, "Zr120–N122–H149": 72, "H149–O148–Zr120": 76, "N122–Zr120–O148": 67}, "bonded_neighbours_Å": {"Zr120": "O106 2.10, O104 2.13, O114 2.19, O148 2.32, N122 2.23, N140 2.23, N131 2.36, H149 2.30", "N122": "C123 1.46, C121 1.46, Zr120 2.23", "O148": "H150 0.96, H149 1.06, Zr120 2.32", "H149": "O148 1.06, Zr120 2.30"}, "bader_charges_e": {"Zr120": 2.59, "N122": -1.29, "O148": -1.32, "H149": 0.62}, "gap_eV": {"r²SCAN+rVV10": 3.47, "HSE06-D3(BJ)": 4.49}, "dipole_e_Å": 0.53, "other_bonds_since_the_reactants": "Hf99–N131 formed"}, {"state": "the path's end", "is": "a minimum", "energy_eV": -1.57, "lengths_Å": {"H149–N122": 1.02, "Zr120–O148": 2.02, "O148–H149": 2.23, "Zr120–N122": 2.51}, "bonded_neighbours_Å": {"Zr120": "O148 2.02, O106 2.07, O114 2.18, O104 2.23, N140 2.25, N131 2.38, N122 2.51", "N122": "H149 1.02, C123 1.47, C121 1.48, Zr120 2.51", "O148": "H150 0.96, Zr120 2.02", "H149": "N122 1.02"}, "bader_charges_e": {"Zr120": 2.6, "O148": -1.28, "H149": 0.44}, "gap_eV": {"r²SCAN+rVV10": 3.65, "HSE06-D3(BJ)": 4.68}, "dipole_e_Å": 0.57, "other_bonds_since_the_reactants": "Hf99–N131 formed"}, {"state": "the surface after the step", "is": "a minimum", "lengths_Å": {"Zr120–O148": 1.96}, "stiff_vibrations_per_cm": [3770, 3903], "bonded_neighbours_Å": {"Zr120": "O148 1.96, O106 2.06, O104 2.12, O114 2.17, N140 2.21, N131 2.35", "O148": "H150 0.96, Zr120 1.96"}, "bader_charges_e": {"Zr120": 2.59, "O148": -1.31}, "gap_eV": {"r²SCAN+rVV10": 3.68, "HSE06-D3(BJ)": 4.72}, "band_edges_from_the_vacuum_eV": {"r²SCAN+rVV10": {"highest_filled": -5.25, "lowest_empty": -1.57}, "HSE06-D3(BJ)": {"highest_filled": -5.88, "lowest_empty": -1.17}}, "dipole_e_Å": 0.45, "other_bonds_since_the_reactants": "Hf99–N131 formed"}, {"state": "the leaving gas", "is": "a molecule of C₂H₇N", "lengths_Å": {"H149–N122": 1.01}, "bonded_neighbours_Å": {"N122": "H149 1.01, C123 1.45, C121 1.45", "H149": "N122 1.01"}, "bader_charges_e": {"N122": -1.14, "H149": 0.4}, "homo_lumo_gap_eV": {"r²SCAN+rVV10": 5.11, "HSE06-D3(BJ)": 5.58}}]}, "structures": {"about": "Positions in Å of the reacting groups and the atoms that hold them, with the vacuum along +z. The slab is periodic in its plane, so two bonded atoms may be printed a cell apart. The minima and saddles are r²SCAN+rVV10's."}, "notes_on_the_results": {"doubts": ["The path's start lies 0.61 eV above the adsorbed complex. No path up to it was converged, so a higher saddle may lie there. Or a much easier way may start from that complex.", "In the adsorbed complex, from which the barrier counts, the gas is bonded to Hf99 and not to the reacting site. It binds there by 1.08 eV in r²SCAN+rVV10, so much of that value may be its release, and not the reaction's own barrier.", "This path's product lies 0.5 eV above the lowest that was found in r²SCAN+rVV10, so the rise to it is this path's alone, and the step's may be far lower."]}, "run_times": ["search for the lowest product with the learned potential PET-MAD and D3(BJ), 2 runs (150 to 157 atoms): 792 to 1,251 s each on 16 vCPUs (AMD EPYC).", "first guesses at the step's saddles with the learned potential PET-MAD and D3(BJ), 2 runs (150 to 157 atoms): 1,068 to 1,092 s each on 16 vCPUs (AMD EPYC).", "relaxations with a learned potential, and not DFT, 3 runs (140 to 150 atoms): 25 to 66 s each on one shared H100.", "checks of the proposed structures with the learned potential PET-MAD and D3(BJ), 3 runs (150 to 157 atoms): 89 to 495 s each on 8 vCPUs (AMD EPYC, Intel Xeon).", "r²SCAN+rVV10 relaxation in VASP, with the learned potential PET-MAD choosing the steps, 18 runs (120 to 150 atoms): 458 to 1,537 s each on 32 vCPUs (AMD EPYC, Intel Xeon).", "r²SCAN+rVV10 single point in VASP, after a rough start in RPBE, 22 runs (120 to 150 atoms): 261 to 1,134 s each on 32 vCPUs (AMD EPYC, Intel Xeon).", "r²SCAN+rVV10 relaxation of a molecule in VASP, with the learned potential PET-MAD choosing the steps, 6 runs (3 to 37 atoms): 92 to 2,832 s each on 8 vCPUs (AMD EPYC, Intel Xeon).", "r²SCAN+rVV10 single point of a molecule in VASP, after a rough start in RPBE, 4 runs (3 to 37 atoms): 86 to 301 s each on 8 vCPUs (AMD EPYC, Intel Xeon).", "relaxations with the learned potential PET-MAD and D3(BJ), 2 runs (140 to 147 atoms): 351 to 422 s each on 16 vCPUs (AMD EPYC).", "search for the step's paths with the learned potential PET-MAD and D3(BJ) (150 atoms): 10,898 s on 16 vCPUs (AMD EPYC).", "searches for saddles and their ends with a learned potential, and not DFT, 3 runs (150 atoms): 27 to 603 s each on one shared H100.", "turning groups about their bonds, with no energies: 3 s on 4 vCPUs (Intel Xeon).", "r²SCAN+rVV10 search for saddles and their ends in VASP, with the learned potential PET-MAD choosing the steps (150 atoms): 27,073 s on 32 vCPUs (Intel Xeon).", "rev-vdW-DF2 single point in VASP, after a rough start in RPBE, 6 runs (140 to 150 atoms): 281 to 551 s each on 16 vCPUs (AMD EPYC, Intel Xeon).", "RPBE single point in VASP, after a rough start in RPBE, 6 runs (140 to 150 atoms): 255 to 926 s each on 16 vCPUs (AMD EPYC, Intel Xeon).", "HSE06-D3(BJ) single point in VASP, after a rough start in RPBE, 6 runs (140 to 150 atoms): 1,076 to 1,961 s each on 32 vCPUs (AMD EPYC, Intel Xeon).", "rev-vdW-DF2 single point of a molecule in VASP, after a rough start in RPBE, 2 runs (3 to 10 atoms): 31 to 59 s each on 8 vCPUs (AMD EPYC, Intel Xeon).", "RPBE single point of a molecule in VASP, after a rough start in RPBE, 2 runs (3 to 10 atoms): 17 to 32 s each on 8 vCPUs (AMD EPYC, Intel Xeon).", "HSE06-D3(BJ) single point of a molecule in VASP, after a rough start in RPBE, 2 runs (3 to 10 atoms): 25 to 50 s each on 8 vCPUs (AMD EPYC, Intel Xeon).", "r²SCAN+rVV10 force constants by finite differences in VASP, 5 runs (140 to 150 atoms): 5,293 to 12,321 s each on 32 vCPUs (Intel Xeon).", "r²SCAN+rVV10 force constants by finite differences in VASP, 2 runs (3 to 10 atoms): 363 to 2,712 s each on 8 vCPUs (AMD EPYC, Intel Xeon)."]}